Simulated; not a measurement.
{"formula": "K5LiGe2O7", "space_group": "P2_1/c", "property": "electric field gradients and quadrupole couplings", "method": {"name": "r²SCAN", "program": "dft", "known_error": "In our tests on 74 crystals, 83 quadrupole couplings of various elements lay typically 10% from the measured ones, and within 25% four times in five, though small ones can be far off."}, "notes": ["The gradients are for atoms at rest. Vzz is the tensor's principal value of largest size. A coupling is the size of eQVzz/h, for the isotope's tabulated quadrupole moment Q (Stone, IAEA, INDC(NDS)-0833, 2021). A site's number counts its element's sites in the structure's order.", "The remaining notes are on the crystal's structure and ground state.", "The gap in r²SCAN is typically 20 to 30% too narrow, by our tests."], "caution": "Some of these results are doubtful; see the notes after them.", "values": {"sites": {"K1": {"Vzz_1e21_V_per_m2": 3.67, "asymmetry": 0.82, "isotope": "39K", "quadrupole_coupling_size_MHz": 5.35, "highest_NQR_line_MHz": 2.96}, "K2": {"Vzz_1e21_V_per_m2": -3.05, "asymmetry": 0.54, "isotope": "39K", "quadrupole_coupling_size_MHz": 4.44, "highest_NQR_line_MHz": 2.33}, "K3": {"Vzz_1e21_V_per_m2": -3.13, "asymmetry": 0.45, "isotope": "39K", "quadrupole_coupling_size_MHz": 4.56, "highest_NQR_line_MHz": 2.35}, "K4": {"Vzz_1e21_V_per_m2": -2.74, "asymmetry": 0.25, "isotope": "39K", "quadrupole_coupling_size_MHz": 3.99, "highest_NQR_line_MHz": 2.02}, "K5": {"Vzz_1e21_V_per_m2": -3.15, "asymmetry": 0.98, "isotope": "39K", "quadrupole_coupling_size_MHz": 4.6, "highest_NQR_line_MHz": 2.64}, "Li": {"Vzz_1e21_V_per_m2": 0.16, "asymmetry": 0.81, "Vzz_axis": "at 84° to its shortest bond (to O)", "isotope": "7Li", "quadrupole_coupling_size_MHz": 0.155, "highest_NQR_line_MHz": 0.086}, "Ge1": {"Vzz_1e21_V_per_m2": 10.4, "asymmetry": 0.19, "isotope": "73Ge", "quadrupole_coupling_size_MHz": 49.3, "highest_NQR_line_MHz": 8.19}, "Ge2": {"Vzz_1e21_V_per_m2": 7.92, "asymmetry": 0.59, "isotope": "73Ge", "quadrupole_coupling_size_MHz": 37.5, "highest_NQR_line_MHz": 6.08}, "O1": {"Vzz_1e21_V_per_m2": 8.82, "asymmetry": 0.1, "isotope": "17O", "quadrupole_coupling_size_MHz": 5.46, "highest_NQR_line_MHz": 1.64}, "O2": {"Vzz_1e21_V_per_m2": 8.56, "asymmetry": 0.22, "isotope": "17O", "quadrupole_coupling_size_MHz": 5.3, "highest_NQR_line_MHz": 1.57}, "O3": {"Vzz_1e21_V_per_m2": 8.92, "asymmetry": 0.05, "isotope": "17O", "quadrupole_coupling_size_MHz": 5.52, "highest_NQR_line_MHz": 1.66}, "O4": {"Vzz_1e21_V_per_m2": 8.97, "asymmetry": 0.08, "isotope": "17O", "quadrupole_coupling_size_MHz": 5.55, "highest_NQR_line_MHz": 1.66}, "O5": {"Vzz_1e21_V_per_m2": 8.91, "asymmetry": 0.75, "isotope": "17O", "quadrupole_coupling_size_MHz": 5.51, "highest_NQR_line_MHz": 1.52}, "O6": {"Vzz_1e21_V_per_m2": 9.3, "asymmetry": 0.08, "isotope": "17O", "quadrupole_coupling_size_MHz": 5.76, "highest_NQR_line_MHz": 1.73}, "O7": {"Vzz_1e21_V_per_m2": 8.33, "asymmetry": 0.08, "isotope": "17O", "quadrupole_coupling_size_MHz": 5.16, "highest_NQR_line_MHz": 1.55}}}, "structure": {"cell": {"a": 6.235, "b": 15.818, "c": 10.569, "beta": 109.63}, "sites": [["K", "4e", 0.1989, 0.1649, 0.4118], ["K", "4e", 0.2411, 0.5571, 0.421], ["K", "4e", 0.2516, 0.5679, 0.0828], ["K", "4e", 0.2695, 0.1301, 0.7653], ["K", "4e", 0.2818, 0.1549, 0.1105], ["Li", "4e", 0.2042, 0.7207, 0.6043], ["Ge", "4e", 0.2351, 0.5541, 0.7446], ["Ge", "4e", 0.2709, 0.7342, 0.8881], ["O", "4e", 0.0246, 0.717, 0.9292], ["O", "4e", 0.0503, 0.6126, 0.6109], ["O", "4e", 0.0874, 0.008, 0.3247], ["O", "4e", 0.2352, 0.7022, 0.2484], ["O", "4e", 0.4001, 0.6332, 0.8686], ["O", "4e", 0.4362, 0.001, 0.1943], ["O", "4e", 0.4669, 0.7191, 0.5316]], "relaxed_in": "r²SCAN", "starting_structure": "a calculated one from the Materials Project"}, "ground_state": {"method": "r²SCAN", "program": "dft", "energy_above_hull_meV_per_atom": 0, "magnetic_order": "none"}, "notes_on_the_results": {"notes": ["Where the asymmetry is near 1, Vzz's sign and axis say little."]}, "run_times": {"this_property": ["r²SCAN single point with electric field gradients (60 atoms, 48 k-points): 44 s on 16 vCPUs (Intel Xeon)."]}}